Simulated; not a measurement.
{"formula": "CuHg2InS4", "space_group": "Pmn2_1", "property": "quasiparticle band gap", "method": {"name": "G₀W₀ from HSE06 with the DFT code's correction for the incomplete basis, without phonons or spin–orbit coupling", "program": "The DFT code, with the basis correction from", "known_error": "In our tests on 40 compounds of Cu, G₀W₀ from HSE06 with the basis correction and the self-energy's diagonal alone missed 27 measured band gaps by 0.2 eV on average (by 5% in the median) and by 0.9 at worst, and was too wide in 20 and too narrow in 7. It lay from 0.15 eV above to 0.96 eV above the 13 measured optical gaps, which excitons can lower, and differed from them by 14% in the median. Spin–orbit coupling was included in 1 of those tests."}, "notes": ["Spin–orbit coupling on Hg and In can narrow the gap by tenths of an eV or more where their p or d states form a band edge, above all a degenerate one.", "The remaining notes are on the crystal's structure and ground state.", "r²SCAN puts Cu's and Ag's filled d levels too high, so such a compound's gap is typically 0.6 to 1.1 eV too narrow, and can close."], "values": {"band_gap_eV": 0.91, "gap_type": "direct", "valence_top_at": "Γ", "conduction_bottom_at": "Γ", "least_direct_gap_eV": 0.91, "numerical_error_eV": 0.26, "quasiparticle_weight_at_valence_top": 0.72, "quasiparticle_weight_at_conduction_bottom": 0.77, "gap_between_the_same_states_in_HSE06_eV": 0.72, "gap_between_the_same_states_with_bare_exchange_eV": 7.1, "band_gap_with_spin_orbit_eV": null}, "structure": {"cell": {"a": 8.022, "b": 7.059, "c": 6.648}, "sites": [["Cu", "2a", 0, 0.1621, 0], ["Hg", "4b", 0.2488, 0.3318, 0.4942], ["In", "2a", 0, 0.8377, 0.4979], ["S", "2a", 0, 0.1577, 0.6538], ["S", "2a", 0, 0.8601, 0.1239], ["S", "4b", 0.2359, 0.3202, 0.1069]], "relaxed_in": "r²SCAN", "starting_structure": "a calculated one from the Alexandria database"}, "ground_state": {"method": "r²SCAN", "program": "dft", "energy_above_hull_meV_per_atom": 15, "band_gap_eV": 0.0, "band_gap_with_spin_orbit_eV": 0.0, "magnetic_order": "none"}, "notes_on_the_results": {"notes": ["On 32 k-points, with the screening and the empty bands cut off at 100 eV, G₀W₀'s gap is an unconverged 0.51 eV between the final edge states. Extrapolating the mesh, from 16 and 32 points, changes that by +0.07 eV. The DFT code's own correction for the incomplete basis, taken from two further runs on that finer mesh, one without it and one with it and with the program's own choice of bands and screening cutoff, changes it by +0.33 eV. The numerical error is about ±0.26 eV, mostly from the basis. The basis's share of that error isn't measured for this crystal, but is taken as 40% of the correction, and at least 0.25 eV.", "The compact d levels of Cu converge very slowly with the basis in GW, so where they form a band edge, the gap rests on the DFT code's correction for that basis, and may be off by a few tenths of an eV.", "The gap with spin–orbit coupling isn't given. The coupling's effect is taken from r²SCAN's band edges, and without a hybrid the crystal has hardly any gap.", "As is usual, this G₀W₀ takes only the self-energy's diagonal, and linearises the quasiparticle equation. The weights Z are from the runs without the basis correction.", "The DFT code gives the quasiparticle levels and their correction for the basis, and our own scripts extrapolate them in k-points and interpolate them onto a denser mesh of k-points."]}, "run_times": {"this_property": ["G₀W₀@HSE06 quasiparticle energies with their ground state (16 atoms, 16 k-points, 951 bands, 100 eV screening cutoff): 93 s on 16 vCPUs (Intel Xeon).", "G₀W₀@HSE06 quasiparticle energies with their ground state (16 atoms, 32 k-points, 951 bands, 100 eV screening cutoff): 1.9 min on 60 vCPUs (Intel Xeon).", "r²SCAN single point with band energies (16 atoms, 120 k-points, bands at 7 k-points): 51 s on 4 vCPUs (Intel Xeon Platinum 8259CL).", "G₀W₀@HSE06 quasiparticle energies without the basis correction, with their ground state (16 atoms, 32 k-points, 951 bands, 100 eV screening cutoff): 8.4 min on 4 vCPUs (Intel Xeon).", "G₀W₀@HSE06 quasiparticle energies with the basis correction, with their ground state (16 atoms, 32 k-points, 568 bands, 100 eV screening cutoff): 5.9 min on 4 vCPUs (Intel Xeon).", "Together these used 3.3 vCPU-hours."]}}